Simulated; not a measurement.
{"material": "amorphous SiO₂/largely crystalline HfO₂ with an oxide layer of 75% B and 25% Sm", "family": "dipole layers between amorphous silica and largely crystalline hafnia", "design": {"dopant": "Sm", "codopant": "B", "share": 75}, "added_cations_1e14_per_cm2": {"B": 5.44, "Sm": 1.81}, "method": "Learned potentials made this structure. NEP89 quenched the two films, and PET-MAD relaxed them, and then, with every mass set to 25 u, melted the middle of the stack at 5000 K, held it at 3200 K for 4.5 ps, cooled it to 1400 K in 9 ps and then to 100 K, and relaxed it. r²SCAN in our DFT code at 500 eV (PAW, Γ point, dipole correction) then relaxed it for up to 12 steps, towards 0.12 eV/Å. Atoms tagged 0 stayed where the potentials put them, and those tagged 2 moved as one body. The undoped stacks' and crystalline oxides' values were calculated beforehand in our DFT code, with the same PAW files. A threshold shift is the vacuum step of a blank, which is the same stack with a layer of HfO₂, less this stack's. The learned potential is poor for open 4f shells, so it melted Y in place of Sm, and only the DFT relaxation tells the two apart. There Sm is trivalent, with its 4f electrons held in the core, so their levels are left out of the gap.", "check_against_measurements": "This method missed its check: for six elements, differences between mean shifts were 0.32 V off, where 0.25 was allowed and predicting no change gives 0.44. That supports a large change's direction, and not its size. The other quantities are unchecked. No measured shift was compared for B. No measured shift was compared for Sm.", "limits": "There is no silicon channel, gate metal or fixed charge, and the layer was put at the interface by hand. The potentials have no explicit long-range electrostatics. PET-MAD's energies favour large dipoles more than r²SCAN's do, so it probably exaggerates differences between layers. The slab's free faces can set its gap. The melt's height is fixed by an assumed volume for each oxide, which the added thickness mostly repeats.", "note": "This is one small glass. Its step scatters from glass to glass by 0.6 to 1.2 V, depending on the layer, so only the mean of many is a prediction. A state's shares are as our DFT code divides it among the atoms, and another division would give other shares.", "caution": "Some of these results are doubtful; see the notes after them.", "zero_of_the_shifts": "The blank only adds HfO₂ to HfO₂, which should shift nothing, yet its vacuum step lies 0.26 ± 0.05 V from that of the stack with no layer, for an unknown cause. So the zero of these shifts is unsure by about that much, and those from the blank were mostly more negative than the measured ones. This layer's mean shift is negative from the blank and positive from the stack with no layer, so the calculation doesn't show which way it moves a threshold.", "threshold_shift_of_all_cells_V": {"mean": -0.208, "standard_error": 0.078, "cells": 127, "mean_from_the_stack_with_no_layer": 0.052}, "r2SCAN": {"vacuum_step_hafnia_less_silica_eV": -1.515, "slab_gap_eV": 3.865, "highest_filled_state_shares": {"O": 0.95, "Si": 0.02, "Hf": 0.01, "B": 0.0, "Sm": 0.01}, "lowest_empty_state_shares": {"O": 0.4, "Si": 0.0, "Hf": 0.59, "B": 0.01, "Sm": 0.0}, "threshold_shift_V": 0.239, "largest_force_left_eV_per_angstrom": 0.07, "dopants": {"B": {"effective_coordination_number": 3.27, "oxygen_bond_angstrom": 1.405, "share_of_its_oxygens_on_Si": 0.4, "share_of_its_oxygens_on_Hf": 0.65}, "Sm": {"effective_coordination_number": 5.36, "oxygen_bond_angstrom": 2.314, "share_of_its_oxygens_on_Si": 0.45, "share_of_its_oxygens_on_Hf": 0.64}}, "Si_O_Si_bridges": 42, "oxygens_on_one_Si": 12, "O_O_bonds": 0}, "structure_from_the_learned_potentials": {"cell_angstrom": [10.5, 10.5, 29.0], "elements": "O O O O O O Si O Si Si Si O O O O O Si Si Si O O O O O O Si Si Si O O O Si O O O O Si O O O O Si O O O O Si Si O O Si Si O O Si O O O O O Si Si Si Si O O O Si O O O Si O O Hf O O Hf Hf Hf O O O Hf O O O O Hf O O O Hf O O Hf O O O O Hf O Hf O O Hf O O O O O O Hf Hf Hf O Hf Hf O O O Hf Hf O Hf O O O Hf O Hf O O O O O O O O Hf Hf O O Hf B B B O O Sm O O B O O O O O O O B O B Sm", "tags": "01000110010010111010110110011101111010000110111101110000110000011010101022221112112112212212212122211122122221112211111112221112121121212122221111111111111111111111", "positions_angstrom": [[2.609, 7.785, 8.464], [8.147, 3.83, 10.03], [5.663, 5.964, 8.681], [4.306, 8.141, 6.516], [8.296, 1.01, 6.353], [8.382, 10.426, 12.48], [0.584, 1.088, 12.299], [8.242, 5.737, 7.676], [5.286, 4.387, 8.615], [9.434, 4.405, 10.846], [10.488, 8.053, 6.63], [6.395, 3.799, 7.606], [2.421, 3.397, 14.317], [2.153, 3.563, 5.896], [5.516, 3.58, 9.99], [1.177, 9.588, 9.779], [3.445, 4.048, 13.279], [8.825, 5.439, 6.19], [1.306, 8.037, 9.367], [3.838, 4.085, 7.953], [4.256, 1.213, 10.136], [4.633, 4.743, 14.156], [0.274, 1.742, 6.186], [8.912, 4.348, 12.401], [4.558, 10.238, 17.781], [6.728, 1.001, 6.683], [0.624, 3.317, 6.43], [1.943, 7.222, 14.448], [7.597, 7.132, 9.977], [10.237, 1.025, 10.868], [6.477, 1.127, 8.311], [5.481, 0.405, 9.435], [2.66, 5.083, 12.232], [6.391, 10.453, 10.725], [7.079, 2.236, 11.843], [6.797, 8.0, 7.7], [1.31, 3.152, 9.356], [1.538, 8.068, 6.112], [9.853, 0.628, 8.381], [2.889, 5.972, 6.441], [6.051, 10.086, 6.259], [2.019, 6.563, 12.187], [1.542, 1.573, 9.042], [4.785, 4.361, 5.536], [2.133, 1.299, 11.814], [2.712, 3.39, 10.131], [3.314, 2.176, 11.067], [0.45, 0.495, 9.528], [9.567, 6.902, 5.892], [0.26, 3.609, 10.504], [6.965, 0.611, 12.089], [8.703, 7.142, 11.148], [9.976, 4.324, 5.861], [4.895, 9.647, 8.581], [7.15, 6.618, 8.494], [6.222, 2.207, 5.699], [3.024, 7.412, 13.211], [1.614, 7.165, 10.729], [7.487, 4.775, 5.427], [0.604, 3.731, 7.985], [3.409, 4.463, 6.419], [5.507, 8.925, 7.262], [6.265, 3.812, 5.985], [6.81, 3.591, 10.952], [2.128, 6.116, 15.63], [0.049, 7.833, 8.282], [1.676, 8.65, 15.141], [2.859, 7.511, 6.881], [9.725, 5.987, 10.639], [9.984, 9.557, 6.281], [9.403, 8.561, 11.397], [9.77, 0.587, 6.774], [8.784, 3.623, 21.559], [1.791, 8.874, 21.566], [7.034, 10.288, 22.044], [3.534, 1.228, 23.573], [2.064, 9.508, 18.325], [5.839, 5.405, 15.525], [0.503, 0.387, 17.974], [5.286, 2.375, 23.147], [9.86, 4.912, 15.091], [6.336, 2.327, 18.487], [3.54, 8.919, 23.524], [3.242, 6.229, 17.401], [8.871, 0.357, 18.059], [1.788, 6.152, 21.756], [7.037, 6.479, 23.568], [7.026, 5.089, 19.885], [7.036, 5.038, 22.043], [1.787, 3.624, 21.562], [2.294, 4.389, 17.592], [5.289, 3.621, 21.56], [3.536, 10.287, 22.047], [7.19, 8.312, 18.175], [8.786, 8.872, 21.562], [8.845, 6.583, 14.851], [0.038, 6.478, 23.57], [5.285, 0.901, 21.758], [7.037, 1.229, 23.569], [4.064, 8.056, 18.28], [8.045, 1.995, 17.186], [7.272, 1.504, 15.302], [8.785, 2.376, 23.144], [3.538, 3.67, 23.518], [3.591, 4.986, 19.874], [1.788, 7.623, 23.148], [1.787, 0.902, 21.758], [0.036, 1.23, 23.571], [3.538, 6.477, 23.569], [1.169, 2.128, 18.399], [8.708, 5.861, 17.329], [3.888, 2.471, 19.442], [0.036, 10.289, 22.047], [3.537, 5.038, 22.042], [8.967, 5.571, 19.348], [7.05, 7.069, 15.625], [5.15, 0.865, 19.358], [2.019, 3.625, 19.395], [4.103, 2.915, 12.278], [7.363, 4.024, 16.377], [0.317, 10.228, 16.157], [5.287, 7.624, 23.144], [1.786, 2.375, 23.146], [0.036, 8.92, 23.522], [5.33, 4.055, 19.252], [1.72, 6.799, 18.519], [3.689, 10.027, 19.93], [8.786, 0.899, 21.756], [1.152, 8.178, 19.655], [5.285, 8.872, 21.559], [5.726, 8.486, 16.86], [8.746, 3.739, 18.229], [5.287, 6.15, 21.754], [4.601, 7.009, 16.013], [7.034, 8.921, 23.519], [9.72, 2.384, 16.205], [7.036, 3.672, 23.52], [5.021, 4.971, 17.479], [0.034, 3.671, 23.517], [0.036, 5.039, 22.044], [8.787, 7.624, 23.147], [8.787, 6.151, 21.756], [0.207, 4.81, 19.92], [8.426, 9.268, 19.322], [6.531, 0.431, 14.795], [7.673, 5.23, 12.734], [8.297, 4.567, 17.212], [6.629, 4.916, 11.855], [10.482, 9.964, 19.796], [1.096, 3.845, 15.836], [7.414, 4.99, 14.106], [6.208, 9.918, 15.614], [9.502, 9.678, 12.201], [9.847, 8.202, 15.325], [6.904, 10.408, 19.959], [10.474, 2.126, 13.323], [9.702, 7.522, 19.411], [0.216, 10.025, 12.751], [8.171, 6.666, 12.663], [0.784, 6.678, 13.341], [3.59, 9.402, 18.572], [6.133, 0.425, 13.466], [0.416, 9.045, 15.519], [8.785, 3.033, 14.249]]}, "structure_after_r2SCAN": {"cell_angstrom": [10.5, 10.5, 29.0], "elements": "O O O O O O Si O Si Si Si O O O O O Si Si Si O O O O O O Si Si Si O O O Si O O O O Si O O O O Si O O O O Si Si O O Si Si O O Si O O O O O Si Si Si Si O O O Si O O O Si O O Hf O O Hf Hf Hf O O O Hf O O O O Hf O O O Hf O O Hf O O O O Hf O Hf O O Hf O O O O O O Hf Hf Hf O Hf Hf O O O Hf Hf O Hf O O O Hf O Hf O O O O O O O O Hf Hf O O Hf B B B O O Sm O O B O O O O O O O B O B Sm", "tags": "01000110010010111010110110011101111010000110111101110000110000011010101022221112112112212212212122211122122221112211111112221112121121212122221111111111111111111111", "positions_angstrom": [[2.609, 7.785, 8.464], [8.157, 3.862, 9.999], [5.663, 5.964, 8.681], [4.306, 8.141, 6.516], [8.296, 1.01, 6.353], [8.356, 10.532, 12.539], [0.594, 1.113, 12.316], [8.242, 5.737, 7.676], [5.286, 4.387, 8.615], [9.43, 4.478, 10.819], [10.488, 8.053, 6.63], [6.395, 3.799, 7.606], [2.463, 3.347, 14.197], [2.153, 3.563, 5.896], [5.525, 3.554, 9.969], [1.153, 9.593, 9.788], [3.433, 4.047, 13.156], [8.825, 5.439, 6.19], [1.301, 8.05, 9.35], [3.838, 4.085, 7.953], [4.246, 1.188, 10.107], [4.589, 4.807, 13.993], [0.274, 1.742, 6.186], [8.88, 4.421, 12.358], [4.332, 10.275, 17.628], [6.728, 1.001, 6.683], [0.624, 3.317, 6.43], [1.857, 7.211, 14.352], [7.582, 7.166, 9.963], [10.234, 1.061, 10.886], [6.477, 1.127, 8.311], [5.482, 0.404, 9.414], [2.638, 5.066, 12.118], [6.427, 10.48, 10.682], [7.089, 2.278, 11.854], [6.797, 8.0, 7.7], [1.293, 3.159, 9.36], [1.538, 8.068, 6.112], [9.853, 0.628, 8.381], [2.889, 5.972, 6.441], [6.051, 10.086, 6.259], [1.998, 6.542, 12.119], [1.523, 1.576, 9.057], [4.785, 4.361, 5.536], [2.138, 1.293, 11.809], [2.709, 3.373, 10.106], [3.31, 2.154, 11.029], [0.432, 0.504, 9.543], [9.567, 6.902, 5.892], [0.258, 3.672, 10.499], [6.927, 0.641, 12.056], [8.673, 7.206, 11.144], [9.976, 4.324, 5.861], [4.895, 9.647, 8.581], [7.15, 6.618, 8.494], [6.222, 2.207, 5.699], [2.978, 7.398, 13.15], [1.595, 7.158, 10.681], [7.487, 4.775, 5.427], [0.604, 3.731, 7.985], [3.409, 4.463, 6.419], [5.507, 8.925, 7.262], [6.265, 3.812, 5.985], [6.819, 3.622, 10.921], [1.977, 6.11, 15.533], [0.049, 7.833, 8.282], [1.574, 8.654, 15.007], [2.859, 7.511, 6.881], [9.708, 6.062, 10.615], [9.984, 9.557, 6.281], [9.31, 8.655, 11.399], [9.77, 0.587, 6.774], [8.552, 3.624, 21.392], [1.56, 8.875, 21.399], [6.803, 10.289, 21.878], [3.303, 1.229, 23.407], [1.828, 9.559, 18.126], [5.692, 5.444, 15.427], [0.218, 0.432, 17.755], [5.054, 2.376, 22.98], [9.719, 4.817, 15.051], [6.12, 2.339, 18.408], [3.308, 8.92, 23.358], [3.043, 6.225, 17.29], [8.604, 0.305, 17.894], [1.556, 6.153, 21.59], [6.806, 6.48, 23.402], [6.812, 5.103, 19.724], [6.804, 5.039, 21.876], [1.555, 3.625, 21.395], [2.139, 4.384, 17.471], [5.058, 3.622, 21.394], [3.304, 10.288, 21.881], [6.96, 8.268, 18.082], [8.554, 8.873, 21.396], [8.716, 6.522, 14.932], [-0.194, 6.479, 23.404], [5.053, 0.902, 21.592], [6.805, 1.23, 23.402], [3.821, 8.094, 18.138], [7.782, 1.974, 17.103], [6.988, 1.491, 15.261], [8.554, 2.376, 22.978], [3.306, 3.671, 23.352], [3.372, 4.999, 19.723], [1.557, 7.624, 22.982], [1.555, 0.903, 21.591], [-0.196, 1.231, 23.405], [3.306, 6.478, 23.403], [0.977, 2.141, 18.179], [8.53, 5.856, 17.135], [3.654, 2.48, 19.296], [-0.195, 10.29, 21.88], [3.305, 5.039, 21.876], [8.759, 5.592, 19.195], [6.863, 7.109, 15.559], [4.909, 0.865, 19.217], [1.812, 3.609, 19.237], [4.137, 2.908, 12.2], [7.182, 3.994, 16.244], [0.161, 10.234, 15.953], [5.056, 7.625, 22.978], [1.555, 2.376, 22.98], [-0.196, 8.921, 23.356], [5.117, 4.06, 19.116], [1.489, 6.813, 18.361], [3.424, 10.045, 19.772], [8.555, 0.9, 21.59], [0.95, 8.225, 19.461], [5.053, 8.873, 21.393], [5.508, 8.475, 16.75], [8.567, 3.754, 18.089], [5.056, 6.151, 21.588], [4.405, 7.005, 15.897], [6.802, 8.922, 23.352], [9.496, 2.22, 16.17], [6.805, 3.673, 23.354], [4.85, 4.97, 17.35], [-0.198, 3.672, 23.351], [-0.196, 5.04, 21.877], [8.555, 7.625, 22.981], [8.556, 6.152, 21.59], [-0.021, 4.82, 19.757], [8.198, 9.258, 19.184], [6.3, 0.416, 14.704], [7.627, 5.315, 12.683], [8.134, 4.542, 17.05], [6.604, 4.96, 11.79], [10.256, 9.994, 19.618], [0.98, 3.623, 15.69], [7.325, 5.057, 14.043], [5.96, 9.878, 15.474], [9.453, 9.745, 12.227], [9.76, 8.154, 15.208], [6.674, 10.414, 19.804], [10.519, 2.164, 13.358], [9.498, 7.536, 19.235], [0.179, 10.06, 12.768], [8.116, 6.723, 12.629], [0.742, 6.637, 13.228], [3.342, 9.443, 18.392], [5.996, 0.43, 13.354], [0.307, 9.033, 15.359], [8.585, 2.943, 14.116]]}, "notes_on_the_results": {"known_limit": "Where our DFT code holds a lanthanide's 4f shell in the core, it uses pslibrary's PAW files with an added f projector. That projector was set by agreement with VASP, so a repeat in VASP isn't wholly independent. "}, "run_times": ["melt and quench of 2 cells with the learned potential PET-MAD, 64 runs (164 atoms): 2,184 to 7,458 s each on 4 vCPUs (AMD EPYC, Intel Xeon).", "r²SCAN relaxation in our DFT code, 128 runs (164 atoms): 127 to 865 s each on 16 vCPUs (AMD EPYC, Intel Xeon).", "HSE06 single point in our DFT code, 4 runs (164 atoms): 640 to 742 s each on 16 vCPUs (AMD EPYC, Intel Xeon)."]}